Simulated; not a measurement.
{"formula": "CrAu14Zn", "space_group": "Amm2", "property": "Mössbauer parameters", "of": {"nucleus": "197Au"}, "method": {"name": "r²SCAN", "program": "dft", "known_error": "Those of linear gold(I) were 11 to 38% too small, and those of square-planar gold(III) up to 1.9 mm/s off, most of all where the measured one is near zero. These runs use the DFT code's usual PAW data, as the ground state did."}, "notes": ["The hyperfine field rests on the calculated magnetic order, leaves out its orbital and dipolar parts, which can be as large, and isn't given as a value. It has hardly been tested at this nucleus, and may be several times off.", "Spin–orbit coupling is left out, which can move the gradients at and beside Au. In our tests it moved some heavy elements' by next to nothing, and Bi's in Bi₂Se₃ by over half.", "The gradients are those of the magnetic state, whose order, uneven filling of the orbitals or slight distortion can give a site a gradient or an asymmetry that the structure's symmetry forbids.", "Where the asymmetry is near 1, the signs and Vzz's axis say little.", "The remaining notes are on the crystal's structure and ground state.", "r²SCAN puts the magnetic metals Cr, Fe and Co too low in energy beside many of their compounds, so one that has been made can seem unstable, most of all where that element is among its competing phases.", "A non-collinear magnetic order, of which none was calculated, may be lower.", "r²SCAN can give a metal moments that are too large, or that the real one lacks, and can choose the wrong order."], "caution": "Some of these results are doubtful; see the notes after them.", "values": {"sites": {"Au1": {"isomer_shift_mm_per_s": null, "quadrupole_splitting_mm_per_s": 0.5, "Vzz_1e21_V_per_m2": 4.64, "asymmetry": 0.32, "Vzz_axis": "along a", "contact_hyperfine_field_T": null}, "Au2": {"isomer_shift_mm_per_s": null, "quadrupole_splitting_mm_per_s": 0.5, "Vzz_1e21_V_per_m2": 4.7, "asymmetry": 0.16, "Vzz_axis": "along a", "contact_hyperfine_field_T": null}, "Au3": {"isomer_shift_mm_per_s": null, "quadrupole_splitting_mm_per_s": 0.51, "Vzz_1e21_V_per_m2": 4.79, "asymmetry": 0.16, "Vzz_axis": "along its bonds to Au and Zn", "contact_hyperfine_field_T": null}, "Au4": {"isomer_shift_mm_per_s": null, "quadrupole_splitting_mm_per_s": 0.29, "Vzz_1e21_V_per_m2": 2.72, "asymmetry": 0.29, "Vzz_axis": "along its bonds to Au and Cr", "contact_hyperfine_field_T": null}, "Au5": {"isomer_shift_mm_per_s": null, "quadrupole_splitting_mm_per_s": -1.15, "Vzz_1e21_V_per_m2": -9.51, "asymmetry": 0.95, "Vzz_axis": "along a", "contact_hyperfine_field_T": null}, "Au6": {"isomer_shift_mm_per_s": null, "quadrupole_splitting_mm_per_s": 0.18, "Vzz_1e21_V_per_m2": 1.67, "asymmetry": 0.47, "Vzz_axis": "along a", "contact_hyperfine_field_T": null}, "Au7": {"isomer_shift_mm_per_s": null, "quadrupole_splitting_mm_per_s": 0.67, "Vzz_1e21_V_per_m2": 5.54, "asymmetry": 0.95, "Vzz_axis": "at 22° to its shortest bond (to Zn)", "contact_hyperfine_field_T": null}}}, "structure": {"cell": {"a": 9.499, "b": 5.866, "c": 9.908}, "sites": [["Cr", "2a", 0, 0, 0], ["Au", "2b", 0.5, 0, 0.1605], ["Au", "2b", 0.5, 0, 0.6606], ["Au", "4c", 0.2455, 0, 0.3309], ["Au", "4c", 0.2484, 0, 0.8315], ["Au", "4d", 0, 0.2498, 0.7521], ["Au", "4e", 0.5, 0.2487, 0.4121], ["Au", "8f", 0.24, 0.2487, 0.578], ["Zn", "2a", 0, 0, 0.5017]], "relaxed_in": "r²SCAN", "starting_structure": "a calculated one from the Alexandria database"}, "ground_state": {"method": "r²SCAN", "program": "dft", "energy_above_hull_meV_per_atom": 30, "magnetic_order": "ferromagnetic"}, "notes_on_the_results": {"notes": ["The parameters are for atoms at rest. Velocities are for the γ ray of 77.3 keV. The splitting has the sign of eQVzz, for the ground level's tabulated quadrupole moment Q of +547 mb (Stone, IAEA, INDC(NDS)-0833, 2021). A site's number counts its element's sites in the structure's order.", "At Au1 the isomer shift comes out as −0.51 mm/s.", "At Au1, a coarser mesh of k-points changes the quadrupole splitting by 0.06 mm/s.", "At Au1 the calculation gives a contact hyperfine field of +5.9 T, counted as positive along the crystal's net spin moment.", "At Au2 the isomer shift comes out as −0.44 mm/s.", "At Au2, a coarser mesh of k-points changes the quadrupole splitting by 0.06 mm/s.", "At Au2 the calculation gives a contact hyperfine field of −37.7 T, counted as positive along the crystal's net spin moment.", "At Au3 the isomer shift comes out as −0.96 mm/s.", "At Au3, a coarser mesh of k-points changes the quadrupole splitting by 0.05 mm/s.", "At Au3 the calculation gives a contact hyperfine field of +10.3 T, counted as positive along the crystal's net spin moment.", "At Au4 the isomer shift comes out as −0.53 mm/s.", "At Au4, a coarser mesh of k-points changes the quadrupole splitting by 0.05 mm/s.", "At Au4 the calculation gives a contact hyperfine field of −15.0 T, counted as positive along the crystal's net spin moment.", "At Au5 the isomer shift comes out as +0.62 mm/s.", "At Au5 the calculation gives a contact hyperfine field of −37.7 T, counted as positive along the crystal's net spin moment.", "At Au6 the isomer shift comes out as −0.81 mm/s.", "At Au6, a coarser mesh of k-points changes the quadrupole splitting by 0.04 mm/s.", "At Au6 the calculation gives a contact hyperfine field of +10.0 T, counted as positive along the crystal's net spin moment.", "At Au7 the isomer shift comes out as +0.07 mm/s.", "At Au7, a coarser mesh of k-points changes the quadrupole splitting by 0.05 mm/s.", "At Au7 the calculation gives a contact hyperfine field of −29.4 T, counted as positive along the crystal's net spin moment.", "By Löwdin's projections in the DFT code, Au3's d orbitals hold 9.78 electrons, and dxy + dx²−y² − (dxz + dyz)/2 − dz² is 0.00, with z along the axis of Vzz; Au5's d orbitals hold 9.76 electrons, and dxy + dx²−y² − (dxz + dyz)/2 − dz² is 0.00, with z along the axis of Vzz; Au7's d orbitals hold 9.77 electrons, and dxy + dx²−y² − (dxz + dyz)/2 − dz² is 0.00, with z along the axis of Vzz. These counts move charge from anions to cations, so they compare only between sites with like neighbours, and to about 0.03 electron. A positive imbalance makes Vzz more positive, but uneven p orbitals, which aren't counted, often outweigh it.", "The isomer shift is against a source in Pt, from the density at the nucleus by a straight line that is fitted to the measured shifts of 12 sites. It misses those by nearly a fifth of their range, so the shift isn't given as a value."]}, "run_times": {"this_property": ["r²SCAN single point with electric field gradients, 3 runs (16 atoms, 847 k-points, spin-polarised): 2.2 to 4.2 min each on 16 vCPUs (Intel Xeon), summing to 10 min.", "r²SCAN search for the lowest filling of the orbitals with electric field gradients (16 atoms, 847 k-points, spin-polarised): 12 min on 16 vCPUs (Intel Xeon).", "r²SCAN single point with electric field gradients on a coarser k-mesh as a check (16 atoms, 336 k-points, spin-polarised): 3.1 min on 16 vCPUs (Intel Xeon).", "r²SCAN single point (16 atoms, 768 k-points, spin-polarised): 6.6 min on 16 vCPUs (Intel Xeon).", "Together these used 8.6 vCPU-hours."]}}